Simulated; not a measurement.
{"formula": "Ir2Zn2B", "space_group": "Cmcm", "property": "orbital make-up of the electronic states", "method": {"name": "r²SCAN, with Löwdin's projections of the states", "program": "our DFT code", "known_error": "In our tests on 61 crystals, our DFT code and VASP agreed within 0.05 eV on a centre and 1 point on a share nine times in ten, but another choice of orbitals often changes a share by 10 to 60% of itself, and typically moves a centre by 0.1 eV, or by 0.3 for an early metal's d and 0.7 for a metal's p."}, "notes": ["Our DFT code projects the states on free atoms' orbitals, made orthogonal by Löwdin's method, and our own script averages over energy, so counts and shares are approximate.", "A shell's centre is the mean energy of the middle 80% of its filled states, over all its element's atoms, and its marks are the means around their 10% and 90% points. Its count includes its share of the bonds, so a formally empty shell has one too.", "In our tests against measurement (in arXiv:1505.05245 and arXiv:2007.11150), r²SCAN put the d states of Zn and Cd 1.6 to 3.2 eV too high.", "Energies are from the Fermi level, and states are counted down to −12 eV, or −17 for Zn 3d and B 2p. A shell may have gaps between its marks, so its centre is a mean and needn't be a level. Weight in a distant band can pull a mark far out, and the centre too.", "Densities of states are of both spins, and are converged to about 5%, except beside narrow peaks and in dips. Those at the Fermi level are averaged over about 0.1 eV, so beside a steep edge they take in its tail.", "The rest of the states lies in shells that aren't named, such as most elements' outer s, or in no orbital, as between the atoms. Most metals' empty p shells aren't projected on, so their neighbours' counts and shares take in part of that weight.", "These states are calculated without spin–orbit coupling, which would split Ir 5d."], "structure": {"cell": {"a": 2.818, "b": 26.475, "c": 10.176}, "sites": [["Ir", "4c", 0, 0.3283, 0.25], ["Ir", "4c", 0, 0.5197, 0.25], ["Ir", "8f", 0, 0.3312, 0.5315], ["Ir", "8f", 0, 0.4254, 0.1088], ["Zn", "4a", 0, 0, 0], ["Zn", "4c", 0, 0.18, 0.25], ["Zn", "8f", 0, 0.0887, 0.1193], ["Zn", "8f", 0, 0.239, 0.6105], ["B", "4c", 0, 0.9595, 0.25], ["B", "8f", 0, 0.1388, 0.6054]], "relaxed_in": "r²SCAN", "starting_structure": "a measured one from the Crystallography Open Database"}, "values": {"filled_shells": {"Ir 5d": {"electrons_per_atom": 8.2, "centre_eV": -3.39, "lower_mark_eV": -7.0, "upper_mark_eV": -1.0}, "Zn 3d": {"electrons_per_atom": 10.0, "centre_eV": -7.33, "lower_mark_eV": -7.9, "upper_mark_eV": -6.5}, "B 2p": {"electrons_per_atom": 2.6, "centre_eV": -5.39, "lower_mark_eV": -8.7, "upper_mark_eV": -1.7}}, "states_at_the_fermi_level_per_eV_per_atom": 0.24, "mean_states_per_eV_per_atom_in_ranges_from_the_fermi_level": {"−1.5 to 0 eV": 0.57, "−0.3 to 0 eV": 0.29, "0 to 0.3 eV": 0.22, "0 to 1.5 eV": 0.21}, "shares_at_the_fermi_level_percent": {"Ir 5d": 60, "B 2p": 10, "Zn 3d": 2, "the rest": 28}, "states_at_the_fermi_level_per_eV_per_atom_of_its_element": {"Ir 5d": 0.37, "Zn 3d": 0.011, "B 2p": 0.12}}, "ground_state": {"method": "r²SCAN", "program": "our DFT code", "energy_above_hull_meV_per_atom": 0, "magnetic_order": "none"}, "notes_on_the_results": {"notes": ["Within 1.5 eV of the Fermi level the density of states, per eV and atom and averaged over about 0.1 eV, is highest (0.86) at −1.20 eV. Within 1.5 eV of the Fermi level it is lowest (0.16) at +0.75 eV."]}, "run_times": {"this_property": ["Our DFT code, r²SCAN single point with density of states (30 atoms, 676 k-points, 3,703-point k-mesh for the density of states): 6.7 min on 16 vCPUs (AMD EPYC)."]}}